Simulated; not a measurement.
{"formula": "LiInSe2", "space_group": "Pna2_1", "property": "lattice thermal conductivity", "of": {"temperature_K": 300}, "method": {"name": "the phonons' Boltzmann equation with three-phonon, four-phonon and isotope scattering, and wave-like tunnelling between branches, on forces from r²SCAN+rVV10", "program": "The DFT code, phono3py 4.13 and FourPhonon 1.3, with our own scripts for the force constants", "known_error": "In our test of r²SCAN near 300 K on 44 crystals that are bonded in three dimensions, it lay typically 13% above single crystals' measured values and 50% above polycrystals', and one in ten was off by a factor of 2."}, "notes": ["The crystal is taken as perfectly ordered, and any mixing of its elements on one kind of site, as in a solid solution, would usually lower the conductivity, and greatly if their masses differ widely.", "The conductivity is a mean over directions, for the perfect lattice as it is at 0 K, whether or not that survives to this temperature.", "The force constants were fitted to the forces in 86 randomly displaced supercells, with Born charges found by perturbation theory with r²SCAN.", "The strongest bonds set the cubic forces' share, which says little of a loosely held atom.", "The carriers' medians are weighted by the heat that each mode carries, and that of the free path needn't be the product of the other two. These medians follow whichever modes still carry the heat, so more scattering can raise them.", "Branches are counted from the lowest at each wavevector.", "The phonons' mesh has 441 wavevectors, and a listed mode's share of the heat is that of all its equivalent wavevectors together. The modes nearest Γ also stand for the longer waves that the mesh misses, so their shares, and those of the lowest frequencies, depend on the mesh. The four-phonon rates are sampled at random, so the lifetime and share of a mode that is scattered mostly that way can be far off.", "Tunnelling between branches is in the conductivity, and is left out of the shares of the heat and of the medians.", "An element's sites are numbered in the order in which the structure lists them.", "Wavevectors q are in the reciprocal axes of the conventional cell.", "The remaining notes are on the crystal's structure and ground state.", "The gap in r²SCAN+rVV10 is typically 20 to 30% too narrow, by our tests."], "structure": {"cell": {"a": 7.22, "b": 8.419, "c": 6.824}, "sites": [["Li", "4a", 0.0872, 0.1233, 0], ["In", "4a", 0.0802, 0.6257, 0.0019], ["Se", "4a", 0.0811, 0.6307, 0.3823], ["Se", "4a", 0.0824, 0.121, 0.3722]], "relaxed_in": "r²SCAN+rVV10", "starting_structure": "a calculated one from the Materials Project"}, "values": {"conductivity_W_per_m_K": 5.1, "conductivity_by_axis_W_per_m_K": {"a": 4.6, "b": 4.6, "c": 5.9}, "isotopically_pure_conductivity_W_per_m_K": 5.2, "conductivity_in_100_nm_grains_W_per_m_K": 2.6, "conductivity_by_axis_within_one_100_nm_grain_W_per_m_K": {"a": 2.5, "b": 2.4, "c": 3.0}, "frequency_below_which_heat_is_carried_in_100_nm_grains_cm-1": {"50%": 39, "90%": 80}, "percent_of_heat_by_the_lowest_three_branches_in_100_nm_grains": 57, "lattice_thermal_diffusivity_mm2_per_s": 3.4, "isochoric_heat_capacity_MJ_per_m3_K": 1.47, "heat_carriers": {"median_free_path_nm": 94, "median_speed_km_per_s": 1.5, "median_lifetime_ps": 55, "percent_of_heat_capacity_that_carries_half_the_heat": 1.1}, "frequency_below_which_heat_is_carried_cm-1": {"50%": 29, "90%": 69}, "percent_of_heat_by_frequency_cm-1": {"0 to 10": 4, "10 to 20": 19, "20 to 30": 28, "30 to 40": 20, "40 to 50": 10, "50 to 60": 5, "60 to 70": 5, "70 to 80": 4, "80 to 90": 2, "over 90": 3}, "percent_of_heat_by_branch": {"1": 26, "2": 28, "3": 21, "4": 4, "5": 3, "6": 2, "7 to 48": 18}, "modes_that_carry_the_most_heat": [{"branch": 3, "at": "q = (0, 0, 1/9)", "equivalent_wavevectors": 2, "frequency_cm-1": 21, "speed_km_per_s": 3.7, "lifetime_ps": 180, "percent_of_heat": 3.7}, {"branch": 3, "at": "q = (0, 1/7, 0)", "equivalent_wavevectors": 2, "frequency_cm-1": 18, "speed_km_per_s": 3.1, "lifetime_ps": 150, "percent_of_heat": 2.4}, {"branch": 3, "at": "q = (0, 1/7, 1/9)", "equivalent_wavevectors": 4, "frequency_cm-1": 26, "speed_km_per_s": 3.2, "lifetime_ps": 83, "percent_of_heat": 2.3}, {"branch": 3, "at": "q = (1/7, 1/7, 1/9)", "equivalent_wavevectors": 8, "frequency_cm-1": 34, "speed_km_per_s": 2.9, "lifetime_ps": 49, "percent_of_heat": 2.1}, {"branch": 2, "at": "q = (1/7, 0, 1/9)", "equivalent_wavevectors": 4, "frequency_cm-1": 16, "speed_km_per_s": 2.1, "lifetime_ps": 140, "percent_of_heat": 2.0}, {"branch": 2, "at": "q = (1/7, 1/7, 1/9)", "equivalent_wavevectors": 8, "frequency_cm-1": 18, "speed_km_per_s": 1.8, "lifetime_ps": 110, "percent_of_heat": 2.0}, {"branch": 2, "at": "q = (0, 0, 1/9)", "equivalent_wavevectors": 2, "frequency_cm-1": 9, "speed_km_per_s": 1.7, "lifetime_ps": 420, "percent_of_heat": 1.7}, {"branch": 3, "at": "q = (1/7, 0, 0)", "equivalent_wavevectors": 2, "frequency_cm-1": 23, "speed_km_per_s": 3.4, "lifetime_ps": 78, "percent_of_heat": 1.7}], "heat_capacity_weighted_anharmonic_linewidth_percent_of_frequency": 1.2, "cubic_forces_at_classical_thermal_displacements_percent_of_harmonic": 23, "four_phonon_percent_of_heat_carrying_phonons_scattering": 17, "tunnelling_percent_of_conductivity": 2}, "measured": ["Measured: thermal conductivity 4.9 W/(m K) (295 K)."], "ground_state": {"method": "r²SCAN+rVV10", "program": "dft", "energy_above_hull_meV_per_atom": 0, "magnetic_order": "none"}, "notes_on_the_results": {"notes": ["The conductivity would be 24% higher without four-phonon scattering, and unchanged in the relaxation-time approximation.", "Our own correction for the longest sound waves, which phono3py's mesh samples poorly, gives 13% of the conductivity.", "The grains' walls are taken to scatter every phonon. The conductivity in grains includes 0.09 W/(m K) of tunnelling, which was calculated again with the walls' scattering added to the modes' widths. The values by axis within one grain include tunnelling.", "By the fitted force constants, the lowest optical mode at Γ is 42 cm⁻¹, with 52% of its kinetic energy on Se (33% on Se2 and 19% on Se1) and 46% on In; and the lowest mode of the waves that double the cell, at q = (0, 1/2, 0), is 33 cm⁻¹, with 50% of its kinetic energy on Se (27% on Se2 and 23% on Se1) and 48% on In. Under 40 cm⁻¹ the fit can be off by tens of cm⁻¹, and can hide a weak instability. A mode can be low because its atoms are heavy, so these shares needn't show which atom is held most loosely.", "A separate calculation of its harmonic spectrum, by frozen waves, found no imaginary mode at its own wavevectors."]}, "run_times": {"this_property": ["Drawing of randomly displaced supercells: 2 s on 4 vCPUs (AMD EPYC).", "r²SCAN+rVV10 single point, 90 runs: from 7 s (48 atoms, 2×2×2 k-mesh) to 2.1 min (80 atoms, 12 k-points) on 16 vCPUs, summing to 42 min.", "r²SCAN DFPT permittivity and Born charges with their ground state (16 atoms, 36 k-points, further k-points of its own for the field's response): 3.3 min on 4 vCPUs (Intel Xeon 6975P-C).", "phono3py and FourPhonon, phonon Boltzmann transport with three-phonon scattering and randomly sampled four-phonon processes, after a fit of force constants to given forces (16 atoms, 441 three-phonon q-points): 3.2 min on 16 vCPUs (AMD EPYC).", "Together these used 12 vCPU-hours."]}}